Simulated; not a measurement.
{"formula": "MgInAlTe4", "space_group": "I-4", "property": "point defect", "of": {"defect": "Al vacancy"}, "method": {"name": "r²SCAN+rVV10 supercell at one k-point, searched from several starting structures in PBEsol, corrected for its size, and set against HSE06's band edges", "program": "VASP 6.6.1, with our DFT code for the band edges and the permittivity, and pydefect 0.10.1 for the correction", "known_error": "This sort of defect wasn't checked systematically, but donors' levels deeper than 0.1 eV were 0.4 eV from measured ones on average, and anion vacancies' 0.6 eV, and localised holes were up to 0.8 eV too deep; formation energies were 0.5 eV off for Schottky and Frenkel pairs, nearly all in halides, and a like calculation of neutral oxygen vacancies was 0.8 eV off."}, "notes": ["Charges from +3 to −3 were calculated, in a supercell of 56 atoms whose images lie 12.4 Å apart. There, at one mean-value k-point, away from Γ, VASP relaxed 42 defect structures with PBEsol, and then, with r²SCAN+rVV10, the best at each charge that the defect held. A relaxation stops, often at its first step in the second functional, once it is predicted to gain under 4 meV more in the first or 8 meV in the second, and that gain is counted. One that runs out of steps may have up to 50 meV left. The size correction (after Kumagai and Oba) uses a static permittivity of 9.2 to 10.1 by axis.", "The remaining notes are on the crystal's structure and ground state.", "The gap in r²SCAN+rVV10 is typically 20 to 30% too narrow, by our tests.", "With spin–orbit coupling a gap in r²SCAN+rVV10 is usually too narrow, so it needn't be nearer the real one than the gap without."], "caution": "Some of these results are doubtful; see the notes after them.", "structure": {"cell": {"a": 6.198, "c": 12.212}, "sites": [["Mg", "2a", 0, 0, 0], ["In", "2c", 0, 0.5, 0.25], ["Al", "2b", 0, 0, 0.5], ["Te", "8g", 0.2144, 0.2608, 0.6303]], "relaxed_in": "r²SCAN+rVV10", "starting_structure": "a calculated one, made by putting other elements into a structure from the Materials Project or the Crystallography Open Database and relaxing it with the learned potential PET-OMat"}, "values": {"host_band_gap_eV": 2.18, "stable_charges": [3, 2, 1, 0, -1, -2, -3], "transition_levels": [{"charges": "+3/+2", "above_valence_band_eV": 0.27, "below_conduction_band_eV": 1.92}, {"charges": "+2/+1", "above_valence_band_eV": 0.35, "below_conduction_band_eV": 1.83}, {"charges": "+1/0", "above_valence_band_eV": 0.47, "below_conduction_band_eV": 1.71}, {"charges": "0/-1", "above_valence_band_eV": 0.84, "below_conduction_band_eV": 1.34}, {"charges": "-1/-2", "above_valence_band_eV": null, "below_conduction_band_eV": null}, {"charges": "-2/-3", "above_valence_band_eV": 1.77, "below_conduction_band_eV": 0.42, "kind": "hole localised at the defect"}], "formation_energy_with_fermi_level_at_valence_band_top_eV": {"+3": 1.13, "+2": 1.4, "+1": 1.75, "0": 2.22, "-1": 3.06, "-2": 4.33, "-3": 6.1}, "formation_energy_with_fermi_level_in_mid_gap_eV": 1.97, "growth_for_these_energies": {"favours_the_defect": "most", "chemical_potentials_from_elements_at_0_K_eV": {"Al": -1.34}, "in_equilibrium_with": ["solid MgIn₂Te₄ from the Materials Project", "solid In₂Te₅ from the Materials Project", "solid MgTe₂ from the Materials Project"]}, "opposite_growth": {"chemical_potentials_from_elements_at_0_K_eV": {"Al": -0.68}, "in_equilibrium_with": ["solid MgAl₂Te₄ (structure by analogy)", "solid InTe (structure by analogy)", "solid MgTe from the Materials Project"], "adds_to_formation_energy_eV": 0.66}, "unpaired_electrons": {"+3": 0, "+2": 1, "+1": 0, "0": 1, "-1": null, "-2": 1, "-3": 0}, "capture_of_a_carrier": {"charge_before": 0, "captures": "electron", "zero_phonon_line_eV": 1.34, "relaxation_energy_eV": 0.68, "mean_phonon_energy_meV": 14, "huang_rhys_factor": 49.0, "classical_barrier_to_nonradiative_capture_eV": 0.16, "emission_peak_if_radiative_eV": 0.67, "emission_width_at_300_K_eV": 0.45}}, "ground_state": {"method": "r²SCAN+rVV10", "program": "our DFT code", "energy_above_hull_meV_per_atom": 0, "magnetic_order": "none"}, "notes_on_the_results": {"notes": ["Aligned by the mean electrostatic potential, HSE06's valence-band top lies 0.25 eV below r²SCAN+rVV10's, and its conduction-band bottom 0.18 eV above r²SCAN+rVV10's, whose gap is 1.75 eV with the supercell's settings. These values leave out spin–orbit coupling, which narrows the ground state's gap by 0.24 eV. Unless it is said below, a deep level stays put while those edges move, so its depth changes by that edge's shift.", "The level (−1/−2) isn't settled, since if the localised hole comes out too deep, it comes out too near the valence band. The crossing (−1/−3) doesn't depend on that, and lies 1.52 eV above the valence-band top. At the level (−2/−3) the hole is localised on a pair of Te that were 3.96 Å apart. Its energy is taken from the orbital that it empties, in the distorted cell with that orbital filled, since r²SCAN would spread it out, and moves with the valence-band top from r²SCAN to HSE06.", "At a charge of −3, its 4 nearest Te (at first 2.63 Å away) move about 0.2 Å inwards. At a charge of −1, with two unpaired electrons and 80% of the atoms' spin on four Te, its 4 nearest Te (at first 2.63 Å away) move by 0.1 to 0.4 Å inwards. At a charge of 0, with one unpaired electron and 78% of the atoms' spin on two Te, one Te atom nearby moves 1.2 Å towards the site, and then has 1 Mg at 2.89 Å, 1 In at 2.90 Å and 1 Te at 2.91 Å. At a charge of +1, one Te atom nearby moves 1.2 Å towards the site, and then has 1 Mg at 2.88 Å, 1 In at 2.90 Å and 1 Te at 2.93 Å, while one other Te atom moves 1.1 Å towards the site, and 4 atoms have between them formed 2 Te–Te bonds of 2.93 Å. At a charge of +2, with one unpaired electron and 84% of the atoms' spin on four Te, one Te atom nearby moves 2.7 Å, into the empty site, and then has 3 Te at 2.89 to 2.93 Å. At a charge of −2 the defect has the localised hole. It is shared by two Te, which close from 3.96 to 3.56 Å and hold 42% and 31% of its orbital.", "At a charge of 0 the defect can capture an electron from the conduction-band bottom, which frees 1.34 eV. The atoms then move, by 10.3 amu^½ Å in mass-weighted distance, and give 0.68 eV to phonons, so the emission peaks at 0.67 eV. Of that relaxation, 0.03 eV is the correction for the cell's size, mostly for the ions' polarisation beyond it. The motion and its forces are only those within the cell. By the forces that set off that motion, the phonons' mean energy is 14 meV, and so the Huang–Rhys factor is 49. That makes the band 0.23 eV wide at half its height in the cold, and 0.45 eV at 300 K. The two states' parabolas cross 0.16 eV up, which is the classical barrier to capture without light. Any error in HSE06's gap passes into these energies. Stiff modes rule the phonons' mean energy, so the Huang–Rhys factor is a lower bound. In our tests in GaN, this method's emission peaks were 0.15 to 0.9 eV too low.", "At a charge of −1 or above, the vacancy's holes can bond the anions around it in many ways. So further starting structures brought those anions together, or moved one towards the empty site. The most promising new structures, if any, were also relaxed in r²SCAN+rVV10, and count where it finds them clearly lower. A still lower one isn't ruled out. The spin isn't settled, since with no unpaired electrons the charge of −1 lies only about 0.11 eV higher than with two. That near the valence-band top, and at so high a charge, (+3/+2) may not lie in the gap at all, given the error of the correction for the cell's size.", "These numbers aren't settled, and are only for information. Counted from the valence-band top, the runs put the level (−1/−2) at 1.27 eV.", "With the Fermi level less than 0.15 eV below the conduction-band bottom its energy is below zero, so it would form until it had pushed the Fermi level back.", "The size correction reaches 1.8 eV, so the energy at a charge of −3 is less sure. The charges +2, +1 and −2 are stable by 0.25 eV at most, which is within this method's error, so they may not all be stable. Its structure at a charge of +3 isn't described here, and may differ by bonds that are broken or made. Each charge's spin was chosen at a k-point that splits degenerate levels, and in PBEsol unless another came close there, so a higher one may be the true one. At a charge of +2 it has in effect become Te on Al's site beside a vacancy of Te. No barrier to that change was calculated, so a plain vacancy may persist, with other levels. Only the nearest neighbours are listed, so longer bonds may be left out."]}, "run_times": {"this_property": ["Our DFT code, r²SCAN single point, 2 runs (7 atoms): 9 s (36 k-points) and 17 s (200 k-points) on 4 vCPUs (AMD EPYC).", "Our DFT code, r²SCAN single point with band energies, 2 runs (7 atoms, 36 k-points): 12 s (bands at 27 k-points) and 20 s (bands at 62 k-points) on 4 vCPUs (AMD EPYC).", "Our DFT code, HSE06 single point with band energies (7 atoms, 4×4×4 k-mesh, bands at 2 k-points): 43 s on 16 vCPUs (AMD EPYC).", "Our DFT code, r²SCAN single point with band energies (7 atoms, 75 k-points, bands at 4 k-points): 11 s on 4 vCPUs (Intel Xeon 6975P-C).", "Our DFT code, r²SCAN DFPT Γ-point phonons, permittivity and Born charges with their ground state (7 atoms, 75 k-points, 7×7×7 k-mesh for the density and further k-points of its own for the field's response): 2.9 min on 4 vCPUs (AMD EPYC).", "pydefect, finite-size charge corrections, 54 runs: 1 to 5 s each on 4 vCPUs, summing to 2.0 min.", "Its runs, timed or not, include those on the perfect crystal, and any on an element, but not those behind its hull of competing phases."]}}